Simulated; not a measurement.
{"series": "Crystals in I4/mmm with 2 Ge, 1 Y and 2 X in the primitive cell: Hall coefficients", "what_changes": "the element X, and at times its site or the structure's type", "about": "These values are gathered from the members' own records, and the series may have further members that aren't given here. A pair of members is compared in the methods that have both. The methods disagree on it if two put it in opposite orders, each by more than any stated margin, and it's otherwise too close to tell if one is within that margin. Signs are counted likewise. A percentage is null where the mean size is within the margin. Agreement between methods doesn't show that they're right.", "quantities": [{"quantity": "the mean weak-field Hall coefficient at 295 K, for equal mean free paths, in 1e-10 m³/C", "methods_and_checks": ["Plane-wave PAW DFT, on perfect crystals at zero pressure, some of which may really be disordered, or stable only at another pressure or temperature. The main method is r²SCAN. Every method takes the main one's 0 K lattice. The transport is semiclassical, and the scattering isn't calculated: all states are assumed to have equal paths. The mean is a third of the Hall tensor's trace, and is negative for electrons. Our Hall coefficients missed their lab check, which was fixed beforehand for equal paths. In 15 nonmagnetic compounds at room temperature, two of them silicides and none an aluminide, the main method's differed from the measured ones by a median 59%, with one sign wrong, and 5 of 14 elements' signs were wrong too. For equal times the compounds' differed by 57%, with no sign wrong. With the phonons' own scattering they differed by 39%, with no sign wrong, in the 14 that gave a value. Most of the measurements are of films or were read off figures, and three doubtful ones were left out. Other studies of three of our worst misses, which we looked for only afterwards, differ from those used by up to tenfold and lie nearer to ours, so these figures may overstate our errors up to twofold."], "members": [{"member": "YNi2Ge2 (I4/mmm)", "note": "In HSE06 the program warned of a possible lower state, with a gap or unpaired spins, though true metals can get that warning too. None was searched for. In r²SCAN its bands' parts of the mean Hall coefficient for equal paths nearly cancel, so unequal scattering could change even its sign.", "r²SCAN": 0.277, "PBEsol": 0.333, "LAK": 0.33, "HSE06": 0.16, "r²SCAN with spin–orbit coupling": 0.311}, {"member": "YCu2Ge2 (I4/mmm)", "r²SCAN": 3.46, "PBEsol": 3.43, "LAK": 3.27, "HSE06": 2.91, "r²SCAN with spin–orbit coupling": 3.46}, {"member": "YRu2Ge2 (I4/mmm)", "r²SCAN": 1.98, "PBEsol": 1.64, "LAK": 1.81, "HSE06": 1.71, "r²SCAN with spin–orbit coupling": 2.0}, {"member": "YRh2Ge2 (I4/mmm)", "note": "For a field along at least one axis, the Hall coefficient's sign depends on the scattering.", "r²SCAN": 2.51, "PBEsol": 2.29, "LAK": 3.36, "HSE06": 3.13, "r²SCAN with spin–orbit coupling": 2.44}], "agreement": {"margin": 0.05, "all methods": {"on_each_member's_sign": {"agree": 4, "disagree": 0}, "on_each_pair's_order": {"agree": 5, "disagree": 1}}, "PBEsol against r²SCAN": {"on_each_member's_sign": {"agree": 4, "disagree": 0}, "on_each_pair's_order": {"agree": 6, "disagree": 0}, "mean_difference": -0.133, "mean_absolute_difference_as_percent_of_the_mean_size": 7.9, "mean_absolute_difference_in_changes_between_members_as_percent_of_their_mean_size": 13.7}, "LAK against r²SCAN": {"on_each_member's_sign": {"agree": 4, "disagree": 0}, "on_each_pair's_order": {"agree": 5, "disagree": 1}, "mean_difference": 0.136, "mean_absolute_difference_as_percent_of_the_mean_size": 15.4, "mean_absolute_difference_in_changes_between_members_as_percent_of_their_mean_size": 33.2}, "HSE06 against r²SCAN": {"on_each_member's_sign": {"agree": 4, "disagree": 0}, "on_each_pair's_order": {"agree": 5, "disagree": 1}, "mean_difference": -0.0792, "mean_absolute_difference_as_percent_of_the_mean_size": 18.9, "mean_absolute_difference_in_changes_between_members_as_percent_of_their_mean_size": 36.3}, "r²SCAN with spin–orbit coupling against r²SCAN": {"on_each_member's_sign": {"agree": 4, "disagree": 0}, "on_each_pair's_order": {"agree": 6, "disagree": 0}, "mean_difference": -0.004, "mean_absolute_difference_as_percent_of_the_mean_size": 1.5, "mean_absolute_difference_in_changes_between_members_as_percent_of_their_mean_size": 3.3}}}, {"quantity": "the mean weak-field Hall coefficient at 295 K, for equal relaxation times, in 1e-10 m³/C", "methods_and_checks": ["Plane-wave PAW DFT, on perfect crystals at zero pressure, some of which may really be disordered, or stable only at another pressure or temperature. The main method is r²SCAN. Every method takes the main one's 0 K lattice. The transport is semiclassical, and the scattering isn't calculated: all states are assumed to have equal times. The mean is a third of the Hall tensor's trace, and is negative for electrons. Our Hall coefficients missed their lab check, which was fixed beforehand for equal paths. In 15 nonmagnetic compounds at room temperature, two of them silicides and none an aluminide, the main method's differed from the measured ones by a median 59%, with one sign wrong, and 5 of 14 elements' signs were wrong too. For equal times the compounds' differed by 57%, with no sign wrong. With the phonons' own scattering they differed by 39%, with no sign wrong, in the 14 that gave a value. Most of the measurements are of films or were read off figures, and three doubtful ones were left out. Other studies of three of our worst misses, which we looked for only afterwards, differ from those used by up to tenfold and lie nearer to ours, so these figures may overstate our errors up to twofold."], "members": [{"member": "YNi2Ge2 (I4/mmm)", "note": "In HSE06 the program warned of a possible lower state, with a gap or unpaired spins, though true metals can get that warning too. None was searched for. In r²SCAN its bands' parts of the mean Hall coefficient for equal paths nearly cancel, so unequal scattering could change even its sign.", "r²SCAN": 0.993, "PBEsol": 0.979, "LAK": 1.03, "HSE06": 0.948, "r²SCAN with spin–orbit coupling": 1.05}, {"member": "YCu2Ge2 (I4/mmm)", "r²SCAN": 0.746, "PBEsol": 1.26, "LAK": 0.682, "HSE06": 0.499, "r²SCAN with spin–orbit coupling": 0.742}, {"member": "YRu2Ge2 (I4/mmm)", "r²SCAN": 2.31, "PBEsol": 2.2, "LAK": 2.26, "HSE06": 1.81, "r²SCAN with spin–orbit coupling": 2.25}, {"member": "YRh2Ge2 (I4/mmm)", "note": "For a field along at least one axis, the Hall coefficient's sign depends on the scattering.", "r²SCAN": 7.64, "PBEsol": 7.21, "LAK": 7.8, "HSE06": 6.59, "r²SCAN with spin–orbit coupling": 7.28}], "agreement": {"margin": 0.05, "all methods": {"on_each_member's_sign": {"agree": 4, "disagree": 0}, "on_each_pair's_order": {"agree": 5, "disagree": 1}}, "PBEsol against r²SCAN": {"on_each_member's_sign": {"agree": 4, "disagree": 0}, "on_each_pair's_order": {"agree": 5, "disagree": 1}, "mean_difference": -0.01, "mean_absolute_difference_as_percent_of_the_mean_size": 9.1, "mean_absolute_difference_in_changes_between_members_as_percent_of_their_mean_size": 13.3}, "LAK against r²SCAN": {"on_each_member's_sign": {"agree": 4, "disagree": 0}, "on_each_pair's_order": {"agree": 6, "disagree": 0}, "mean_difference": 0.0207, "mean_absolute_difference_as_percent_of_the_mean_size": 2.7, "mean_absolute_difference_in_changes_between_members_as_percent_of_their_mean_size": 3.5}, "HSE06 against r²SCAN": {"on_each_member's_sign": {"agree": 4, "disagree": 0}, "on_each_pair's_order": {"agree": 6, "disagree": 0}, "mean_difference": -0.46, "mean_absolute_difference_as_percent_of_the_mean_size": 15.8, "mean_absolute_difference_in_changes_between_members_as_percent_of_their_mean_size": 14.9}, "r²SCAN with spin–orbit coupling against r²SCAN": {"on_each_member's_sign": {"agree": 4, "disagree": 0}, "on_each_pair's_order": {"agree": 6, "disagree": 0}, "mean_difference": -0.0917, "mean_absolute_difference_as_percent_of_the_mean_size": 4.1, "mean_absolute_difference_in_changes_between_members_as_percent_of_their_mean_size": 5.9}}}, {"quantity": "the transverse magnetoresistance at 295 K, in 10 T and for a path of 10 nm, in %", "methods_and_checks": ["Plane-wave PAW DFT, on perfect crystals at zero pressure, some of which may really be disordered, or stable only at another pressure or temperature. The main method is r²SCAN. Every method takes the main one's 0 K lattice. The transport is semiclassical, and the scattering isn't calculated: all states are assumed to have equal paths. It's a mean over three axes at right angles, and has no lab check."], "members": [{"member": "YNi2Ge2 (I4/mmm)", "note": "In HSE06 the program warned of a possible lower state, with a gap or unpaired spins, though true metals can get that warning too. None was searched for.", "r²SCAN": 0.92, "PBEsol": 0.92, "LAK": 0.94, "HSE06": 0.95, "r²SCAN with spin–orbit coupling": 0.85}, {"member": "YCu2Ge2 (I4/mmm)", "r²SCAN": 0.92, "PBEsol": 0.91, "LAK": 0.87, "HSE06": 0.8, "r²SCAN with spin–orbit coupling": 0.92}, {"member": "YRu2Ge2 (I4/mmm)", "r²SCAN": 0.38, "PBEsol": 0.69, "LAK": 0.4, "HSE06": 0.35, "r²SCAN with spin–orbit coupling": 0.36}, {"member": "YRh2Ge2 (I4/mmm)", "r²SCAN": 0.78, "PBEsol": 0.85, "LAK": 0.64, "HSE06": 0.38, "r²SCAN with spin–orbit coupling": 0.74}], "agreement": {"margin": 0.01, "all methods": {"on_each_member's_sign": {"agree": 4, "disagree": 0}, "on_each_pair's_order": {"agree": 5, "disagree": 1}}, "PBEsol against r²SCAN": {"on_each_member's_sign": {"agree": 4, "disagree": 0}, "on_each_pair's_order": {"agree": 5, "disagree": 0, "too_close_to_tell": 1}, "mean_difference": 0.0925, "mean_absolute_difference_as_percent_of_the_mean_size": 13.0, "mean_absolute_difference_in_changes_between_members_as_percent_of_their_mean_size": 58.5}, "LAK against r²SCAN": {"on_each_member's_sign": {"agree": 4, "disagree": 0}, "on_each_pair's_order": {"agree": 5, "disagree": 0, "too_close_to_tell": 1}, "mean_difference": -0.0375, "mean_absolute_difference_as_percent_of_the_mean_size": 7.7, "mean_absolute_difference_in_changes_between_members_as_percent_of_their_mean_size": 31.2}, "HSE06 against r²SCAN": {"on_each_member's_sign": {"agree": 4, "disagree": 0}, "on_each_pair's_order": {"agree": 5, "disagree": 0, "too_close_to_tell": 1}, "mean_difference": -0.13, "mean_absolute_difference_as_percent_of_the_mean_size": 19.3, "mean_absolute_difference_in_changes_between_members_as_percent_of_their_mean_size": 78.4}, "r²SCAN with spin–orbit coupling against r²SCAN": {"on_each_member's_sign": {"agree": 4, "disagree": 0}, "on_each_pair's_order": {"agree": 5, "disagree": 0, "too_close_to_tell": 1}, "mean_difference": -0.0325, "mean_absolute_difference_as_percent_of_the_mean_size": 4.3, "mean_absolute_difference_in_changes_between_members_as_percent_of_their_mean_size": 13.1}}}]}